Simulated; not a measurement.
{"material": "amorphous Si₅₈Ba₂₁La₂₁ oxynitride with 38% N", "family": "silicate glasses and oxynitrides", "design": {"base": "Si", "second": "Ba", "second_percent": 21, "third": "La", "third_percent": 21, "fourth": null, "fourth_percent": 0, "nitrogen": 38}, "nominal_atomic_percent": {"Ba": 8.69, "La": 8.69, "N": 22.27, "O": 36.34, "Si": 24.01}, "method": "One cell of this glass, which learned potentials quenched from the melt and DFT then relaxed. One cell's values scatter about the glass's. Springs kept the hot anions from pairing. So fast a quench leaves more disorder than a real glass has, and the composition may really crystallise or unmix. VASP then calculated the cells in r²SCAN+rVV10 at one k-point, without spin. A cell counts as relaxed if no force is over 0.15 eV/Å. A learned potential proposes how the ions follow a strain or a field, and directions in which it slides are pinned. That can leave one cell's modulus a fifth too high. The moduli are Voigt's averages, an upper bound. Neighbours are counted within 1.32 times the cation's usual distance to its three nearest anions, and their means are over the cations. The mean bond length averages each kind of bond's median. The formation energy is from the elements' crystals and molecules, whose runs had their own cutoff and k-meshes, with no correction. The electrons' responses are plain r²SCAN's. The spectrum is of independent electrons on a finer mesh, with the empty bands raised by HSE06's shift. Tauc's line is fitted where α is 30,000 to 200,000 per cm, and no gap is given where it ends well below the cells' lowest transitions. The index is at 633 nm, from ε∞ in a finite field, with that spectrum's dispersion.", "check_against_measurements": {"summary": "Against measurements on dense films and bulk glasses of oxides and oxynitrides, this method's mean error, and its root-mean-square error in a change, were: density 1% low and 5% (45 cases); Young's modulus 18% low and 21% (29 cases); index 1% high and 3% (34 cases); dielectric constant κ 3% low and 37% (76 cases); Tauc gap 13% low and 23% (31 cases, and 1 with no value). Over amorphous materials of all sorts, they were 1% high and 2% for 50 bond lengths, and 1% high and 13% for 53 coordination numbers. No formation energy or thermal conductivity was compared.", "properties": {"density": {"bar": "met", "least_change_taken_as_resolved": "12%"}, "Young's modulus": {"bar": "missed, with an error in a change of 21% (23% among films), against a bar of 11% and 64% for predicting no change", "least_change_taken_as_resolved": "26%"}, "refractive index": {"bar": "missed, with an error in a change of 4.1% among films, against a bar of 3.5% and 19% for predicting no change", "least_change_taken_as_resolved": "7%"}, "dielectric constant κ": {"bar": "missed, with an error in a change of 37% (45% among films), against a bar of 15% and 90% for predicting no change", "least_change_taken_as_resolved": "57%"}, "Tauc gap": {"bar": "missed, with an error in a change of 23%, against a bar of 9% and 39% for predicting no change", "least_change_taken_as_resolved": "26%"}, "mean bond length": {"bar": "missed, with an error in a change of 2.7% among films, against a bar of 2% and 22% for predicting no change", "least_change_taken_as_resolved": "4%"}, "mean coordination number": {"bar": "missed, with an error in a change of 13% (15% among films), against a bar of 10% and 69% for predicting no change", "least_change_taken_as_resolved": "17%"}}}, "atoms_in_the_cell": {"Ba": 9, "La": 9, "N": 23, "O": 36, "Si": 24}, "density_g_per_cm3": 4.515, "youngs_modulus_gpa": 74.434, "mean_coordination": 5.476, "mean_bond_length_angstrom": 2.283, "formation_energy_ev_per_atom": -2.468, "static_dielectric_constant": 14.625, "refractive_index": 1.935, "tauc_gap_ev": 4.122, "bulk_modulus_gpa": 68.463, "shear_modulus_gpa": 28.22, "electronic_dielectric_constant": 3.63, "hse06_gap_between_levels_at_gamma_ev": 4.071, "failures": [], "structure_from_the_learned_potential": {"cubic_cell_side_angstrom": 11.421, "positions_angstrom": {"Ba": [[3.485, 6.899, 1.661], [1.601, 2.773, 5.137], [10.246, 10.692, 10.859], [1.016, 5.73, 10.715], [5.939, 3.07, 2.855], [4.177, 5.672, 5.099], [2.368, 1.529, 11.248], [8.671, 5.35, 9.458], [10.473, 10.58, 5.705]], "La": [[6.732, 8.576, 6.375], [6.145, 10.432, 0.724], [3.835, 9.725, 8.647], [5.276, 1.592, 6.712], [6.446, 2.509, 10.267], [1.927, 10.262, 2.734], [0.001, 5.377, 6.837], [8.238, 7.996, 2.398], [4.964, 6.104, 8.896]], "N": [[6.366, 10.17, 3.184], [10.564, 5.404, 4.618], [4.199, 7.757, 7.35], [5.174, 5.363, 11.396], [10.702, 6.984, 8.398], [2.475, 5.677, 8.274], [1.749, 8.545, 8.078], [1.802, 6.694, 5.944], [10.34, 4.472, 0.213], [3.6, 3.657, 9.705], [5.937, 10.429, 7.563], [1.079, 3.278, 8.033], [7.666, 1.147, 8.274], [8.242, 1.044, 3.467], [11.22, 2.097, 10.337], [10.146, 6.583, 2.112], [9.829, 1.849, 1.351], [7.854, 5.839, 0.722], [5.668, 0.835, 4.512], [8.031, 7.983, 8.419], [6.276, 7.655, 10.415], [1.216, 2.534, 2.175], [1.295, 5.433, 2.724]], "O": [[8.563, 2.831, 10.617], [10.552, 1.045, 7.849], [9.768, 3.226, 8.137], [1.671, 8.697, 1.166], [2.298, 10.458, 10.654], [7.574, 10.201, 9.894], [4.716, 2.731, 0.514], [7.935, 10.541, 5.375], [3.114, 7.902, 10.579], [6.037, 7.578, 1.623], [8.937, 1.913, 5.942], [3.373, 3.815, 3.307], [3.556, 3.399, 6.953], [10.67, 1.968, 3.963], [3.793, 10.34, 4.565], [8.552, 3.703, 3.946], [2.711, 4.362, 0.772], [3.155, 11.351, 6.949], [1.637, 0.373, 4.795], [8.527, 10.711, 1.386], [8.767, 8.427, 11.204], [7.865, 6.302, 4.043], [5.61, 0.323, 9.892], [6.192, 6.06, 6.684], [3.035, 7.942, 3.844], [4.119, 11.225, 2.152], [10.487, 9.446, 8.282], [1.58, 9.434, 5.392], [8.492, 4.897, 6.269], [9.358, 8.247, 6.152], [0.375, 7.77, 3.837], [6.178, 3.582, 5.658], [0.445, 8.529, 10.39], [0.095, 0.042, 2.22], [6.712, 4.071, 8.226], [7.034, 1.289, 1.038]], "Si": [[9.417, 5.504, 1.107], [11.209, 2.423, 8.694], [1.954, 8.927, 11.017], [7.157, 11.331, 4.223], [9.098, 2.226, 4.35], [2.579, 10.76, 5.593], [6.352, 6.563, 0.34], [4.087, 4.085, 11.283], [2.689, 3.955, 8.265], [6.897, 4.609, 6.683], [4.917, 11.016, 3.579], [2.572, 7.199, 7.423], [0.276, 8.363, 8.746], [11.249, 1.648, 2.384], [10.025, 2.828, 11.322], [7.692, 8.486, 9.996], [1.729, 7.868, 4.77], [8.45, 0.879, 1.756], [9.536, 8.112, 7.733], [8.887, 5.219, 4.656], [6.774, 11.176, 8.779], [11.341, 6.2, 3.287], [9.05, 1.793, 7.585], [2.053, 4.008, 2.319]]}}, "structure_relaxed_by_dft": {"cubic_cell_side_angstrom": 11.428, "positions_angstrom": {"Ba": [[3.496, 6.919, 1.677], [1.589, 2.794, 5.121], [10.26, 10.706, 10.846], [0.958, 5.805, 10.812], [5.968, 3.091, 2.84], [4.168, 5.665, 5.135], [2.351, 1.525, 11.277], [8.644, 5.386, 9.479], [10.496, 10.6, 5.769]], "La": [[6.749, 8.558, 6.368], [6.169, 10.424, 0.71], [3.839, 9.737, 8.646], [5.268, 1.596, 6.697], [6.434, 2.49, 10.263], [1.902, 10.239, 2.749], [0.004, 5.349, 6.878], [8.237, 8.016, 2.407], [4.95, 6.098, 8.91]], "N": [[6.385, 10.153, 3.193], [10.605, 5.414, 4.635], [4.19, 7.737, 7.357], [5.176, 5.377, 0.007], [10.708, 6.98, 8.418], [2.427, 5.676, 8.304], [1.744, 8.542, 8.086], [1.79, 6.686, 5.959], [10.328, 4.486, 0.22], [3.661, 3.673, 9.698], [5.94, 10.402, 7.561], [1.087, 3.257, 8.069], [7.65, 1.145, 8.267], [8.229, 1.057, 3.468], [11.202, 2.096, 10.366], [10.151, 6.585, 2.129], [9.818, 1.868, 1.361], [7.84, 5.84, 0.776], [5.654, 0.819, 4.495], [8.045, 7.995, 8.401], [6.318, 7.614, 10.391], [1.211, 2.572, 2.169], [1.301, 5.476, 2.682]], "O": [[8.543, 2.87, 10.627], [10.544, 1.031, 7.884], [9.777, 3.231, 8.148], [1.677, 8.69, 1.16], [2.273, 10.484, 10.643], [7.585, 10.2, 9.89], [4.717, 2.735, 0.525], [7.955, 10.546, 5.373], [3.15, 7.944, 10.584], [6.039, 7.637, 1.591], [8.973, 1.925, 5.947], [3.381, 3.849, 3.291], [3.544, 3.415, 6.958], [10.684, 1.935, 3.95], [3.775, 10.353, 4.557], [8.597, 3.719, 3.945], [2.703, 4.378, 0.749], [3.145, 11.367, 6.957], [1.616, 0.378, 4.794], [8.549, 10.701, 1.407], [8.795, 8.413, 11.188], [7.905, 6.336, 4.076], [5.599, 0.286, 9.889], [6.196, 6.063, 6.678], [3.043, 7.928, 3.867], [4.119, 11.148, 2.126], [10.495, 9.451, 8.291], [1.588, 9.435, 5.411], [8.511, 4.906, 6.283], [9.394, 8.252, 6.144], [0.382, 7.789, 3.839], [6.199, 3.585, 5.649], [0.449, 8.533, 10.4], [0.156, 0.074, 2.114], [6.726, 4.079, 8.231], [7.043, 1.266, 1.016]], "Si": [[9.409, 5.512, 1.127], [11.213, 2.418, 8.723], [1.962, 8.948, 11.019], [7.161, 11.33, 4.222], [9.11, 2.221, 4.344], [2.571, 10.775, 5.594], [6.358, 6.574, 0.34], [4.097, 4.096, 11.296], [2.684, 3.957, 8.294], [6.912, 4.613, 6.684], [4.922, 10.987, 3.566], [2.556, 7.191, 7.441], [0.274, 8.362, 8.753], [11.26, 1.665, 2.356], [10.008, 2.839, 11.337], [7.715, 8.485, 9.981], [1.727, 7.868, 4.791], [8.457, 0.872, 1.761], [9.553, 8.105, 7.727], [8.926, 5.23, 4.671], [6.775, 11.169, 8.771], [11.356, 6.218, 3.291], [9.05, 1.795, 7.598], [2.052, 4.037, 2.304]]}}, "run_times": ["melt and quench on the learned potential PET-MAD-S 1.6 (with VASP's single points, to correct its pressure), 6 runs (99 to 104 atoms): 7,691 to 8,423 s each on 4 vCPUs (AMD EPYC).", "r²SCAN+rVV10 relaxation in VASP, 6 runs (99 to 104 atoms): 470 to 3,999 s each on 16 vCPUs (AMD EPYC).", "r²SCAN response to a field in VASP, 4 runs (101 to 104 atoms): 1,379 to 2,507 s each on 16 vCPUs (AMD EPYC).", "r²SCAN+rVV10 force constants in VASP, 4 runs (101 to 104 atoms): 521 to 1,405 s each on 16 vCPUs (AMD EPYC).", "r²SCAN+rVV10 elastic constants in VASP, 5 runs (99 to 104 atoms): 786 to 1,937 s each on 16 vCPUs (AMD EPYC).", "HSE06 levels in VASP, 4 runs (101 to 104 atoms): 221 to 323 s each on 16 vCPUs (AMD EPYC).", "r²SCAN optical spectrum in VASP, 4 runs (101 to 104 atoms): 887 to 1,537 s each on 16 vCPUs (AMD EPYC, Intel Xeon).", "r²SCAN+rVV10 elastic constants in VASP, with no result: 818 s on 16 vCPUs (Intel Xeon)."]}